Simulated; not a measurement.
{"formula": "Cu3PS4", "space_group": "Pmn2_1", "property": "band gap under pressure", "method": {"name": "r²SCAN, from cells of slightly less and more volume with the shape and atoms relaxed, at 0 K", "program": "dft", "known_error": "In our tests of r²SCAN on nine mostly stiff crystals without moments, the gap's dE/d ln V was on average 1.0 eV from the measured one and its dE/dP 7 meV per GPa, though a soft crystal's error per GPa can be many times that."}, "notes": ["The remaining notes are on the crystal's structure and ground state.", "r²SCAN puts Cu's and Ag's filled d levels too high, so such a compound's gap is typically 0.6 to 1.1 eV too narrow, and can close."], "values": {"gap_slope_with_pressure_meV_per_GPa": 20.9, "gap_slope_with_log_volume_eV": -1.83, "least_direct_gap_slope_with_log_volume_eV": -4.21, "hydrostatic_bulk_modulus_GPa": 87.6}, "structure": {"cell": {"a": 7.219, "b": 6.291, "c": 6.039}, "sites": [["Cu", "2a", 0, 0.1514, 0], ["Cu", "4b", 0.247, 0.3248, 0.4923], ["P", "2a", 0, 0.8256, 0.5026], ["S", "2a", 0, 0.1355, 0.6231], ["S", "2a", 0, 0.8213, 0.1581], ["S", "4b", 0.2372, 0.668, 0.6182]], "relaxed_in": "r²SCAN", "starting_structure": "a measured one from the Crystallography Open Database"}, "ground_state": {"method": "r²SCAN", "program": "dft", "energy_above_hull_meV_per_atom": 0, "band_gap_eV": 1.39, "magnetic_order": "none"}, "notes_on_the_results": {"notes": ["With 2% less and more volume (steps of 0.02 in ln V), and the shape and atoms relaxed, the pressure changes by +1.84 and −1.66 GPa, which is a bulk modulus of 87.6 GPa. Each 1% of volume changes a by 0.38%, b by 0.34% and c by 0.28%.", "The r²SCAN gap changes by +38 meV when squeezed and by −35 meV when stretched, so dE/d ln V is −1.83 eV and dE/dP is 20.9 meV per GPa.", "The least direct gap changes by +85 meV when squeezed and by −83 meV when stretched, so its dE/d ln V is −4.21 eV and its dE/dP is 48.1 meV per GPa."]}, "run_times": {"this_property": ["r²SCAN relaxation in a fixed cell, 3 runs (16 atoms, 150 k-points): from 2.3 min (3 steps) to 7.0 min (5 steps) on 4 vCPUs, summing to 12 min.", "r²SCAN relaxation in a fixed cell, 3 runs (16 atoms, 150 k-points): from 30 s (1 step) to 54 s (6 steps) on 16 vCPUs, summing to 2.2 min.", "r²SCAN single point with band energies, 3 runs (16 atoms, 36 k-points): from 9 s (bands at 49 k-points) to 17 s (bands at 48 k-points) on 16 vCPUs, summing to 37 s.", "Together these used 95 vCPU-minutes."]}}